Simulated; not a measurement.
{"material": "Pmc2₁ ScAlN₂(010) on Pm-3m RuAl(110)", "what": "A dielectric film's permittivity, and the inverse capacitance of its ideal interface, calculated in r²SCAN+rVV10", "check_against_measurements": "The interface capacitance from this method failed its check against measurements, so it is only an ideal, abrupt interface's and shouldn't be taken for a real device's. On six measured capacitors it did worse than guessing, being about 60 m²/F too low for two of amorphous Al₂O₃, for which sapphire stood in, and from 7 too low to 9 too high for the others. The permittivities were far better than guessing, but also missed the bars that were set beforehand: the static one through a few crystals with soft modes, and the electronic one narrowly.", "cell": {"method": "Both lattices are from r²SCAN+rVV10 in VASP, and the electrode is strained to fit the film. This is the pair's smallest fit, whose faces needn't be those that would grow. The learned potential PET-MAD, with D3's dispersion, relaxed 32 placings and chose the endings and how the two lie. r²SCAN+rVV10 in our DFT code then relaxed the stack to 0.01 eV/Å, within any symmetry that it nearly had, and with the electrode's last 3 Å held where that potential left it. The DFT runs have no spin. It wasn't searched for unstable modes, and nothing tests whether the two would react.", "film": {"bulk_lattice_lengths_A": [3.322, 5.916, 4.934], "atoms": 96, "thickness_between_outer_atoms_A": 21.5, "plane_at_the_interface_before_relaxing": "3 N and 3 Sc"}, "electrode": {"bulk_lattice_lengths_A": [2.979, 2.979, 2.979], "atoms": 40, "thickness_between_outer_atoms_A": 9.0, "plane_at_the_interface_before_relaxing": "4 Ru and 4 Al", "strain_in_the_plane": "+1.4% and −3.4%"}, "shortest_distance_across": "1.95 Å, from the electrode's Al to the film's N"}, "warnings": ["The film is one ordered cell that stands in for an alloy, and its face is named on that cell's axes."], "definitions": "The permittivity is along the film's normal. For a film of thickness t, 1/C per area is t/(ε ε₀) plus this one interface's inverse capacitance, and a capacitor's other interface adds its own. t counts from where the film would begin if all its atoms had the density of its middle, and each Å by which that plane is moved into the film adds 11.29/ε m²/F. A negative value only means that the film acts thinner than t. The added oxide thickness is the same quantity in Å of SiO₂. The electrode's imperfect screening is included. A small part of that, the Fermi level's rise within its bands, was worked out from its levels outside the program. Here t counts from 0.84 Å above the electrode's highest atom. Our DFT code's own output counts t from the input's dielectric_boundary, midway between the two sides, and lacks that small part, so it prints another value.", "with_relaxed_ions": {"method": "r²SCAN+rVV10, on 5×3 k-points with 0.15 eV of Gaussian smearing. A charged sheet over the film draws in 3×10¹² electrons per cm², and the values come from a straight line through the potential's change in the film. The ions relax in its field, at 0 K, with the film free along its normal and in shear but clamped in its plane. Constant forces cancel those that the first relaxation left.", "program": "Our DFT code (PAW, 500 eV)", "known_error": "The permittivity was a median of 4% from measurements at room temperature, on 39 crystals, but four of the five measured above 30 came out 18 to 110% too high. The inverse capacitance failed its check, and in trials on about 40 stacks a thicker film, a tighter relaxation or an electrode's finer k-mesh moved it by up to 0.8 m²/F, but for one that then fell into another structure.", "warnings": ["Some of these results are doubtful; see the notes after them."], "errors_from_the_lines_bend_and_any_leak_alone": {"permittivity": 0.2, "inverse_capacitance_m2_per_F": 0.2}, "static_permittivity": 9.85, "inverse_interface_capacitance_m2_per_F": -0.5, "added_oxide_thickness_A": -0.2, "notes_on_the_results": {"warnings": ["The gate stack's results may be inaccurate because the permittivity varies by 1.8% near the middle of the film. Use a thicker film of one material."]}}, "with_frozen_ions": {"method": "r²SCAN+rVV10, on 5×3 k-points with 0.15 eV of Gaussian smearing. A charged sheet over the film draws in 3×10¹² electrons per cm², and the values come from a straight line through the potential's change in the film. The ions are frozen.", "program": "Our DFT code (PAW, 500 eV)", "known_error": "The permittivity was 5% too high on average, against 36 measured crystals. This inverse capacitance wasn't compared with measurements. A k-mesh twice as fine moved it by up to 0.3 m²/F on ten electrodes. VASP repeated it within 0.5 on five of the six stacks that had a value in both codes.", "errors_from_the_lines_bend_and_any_leak_alone": {"permittivity": 0.05, "inverse_capacitance_m2_per_F": 0.2}, "electronic_permittivity": 5.24, "inverse_interface_capacitance_m2_per_F": -1.0, "added_oxide_thickness_A": -0.3}, "bulk_crystal": {"method": "The dielectric response of the film's bulk crystal in r²SCAN+rVV10, along the film's normal, at 0 K and in a fixed cell", "program": "our DFT code", "known_error": "Against measurements, the electronic value was 5% too high on average (41 crystals). The static one was a median of 5% off (43), but up to 60% too high where a mode is soft, and over three times too high in rutile.", "pressure_at_this_lattice_GPa": -0.7, "static_permittivity": 9.84, "electronic_permittivity": 5.24}, "structure": {"about": "As relaxed above. The first 96 atoms are the film's.", "cell_in_the_plane_A": [[3.322, 4.934], [-6.643, 4.934]], "symbols": "Sc N Al N N Al N Sc Sc N Al N N Al N Sc Sc N Al N N Al N Sc Sc N Al N N Al N Sc Sc N Al N N Al N Sc Sc N Al N N Al N Sc Sc N Al N N Al N Sc Sc N Al N N Al N Sc Sc N Al N N Al N Sc Sc N Al N N Al N Sc Sc N Al N N Al N Sc Sc N Al N N Al N Sc Ru Al Ru Al Ru Al Ru Al Ru Al Ru Al Ru Al Ru Al Ru Al Ru Al Ru Al Ru Al Ru Al Ru Al Ru Al Ru Al Ru Al Ru Al Ru Al Ru Al", "positions_A": "-4.13 4.95 38.34; -4.13 7.85 38.30; -2.47 7.41 37.46; -2.47 5.48 37.32; -2.47 7.95 35.65; -5.79 4.89 35.53; -4.13 5.29 34.62; -4.13 7.45 34.57; -4.13 4.98 32.50; -4.13 7.76 32.45; -2.47 7.36 31.53; -2.47 5.48 31.42; -2.47 7.94 29.75; -5.79 4.89 29.64; -4.13 5.29 28.71; -4.13 7.45 28.67; -4.13 4.98 26.60; -4.13 7.76 26.56; -2.47 7.36 25.63; -2.47 5.48 25.51; -2.47 7.94 23.86; -5.79 4.89 23.74; -4.13 5.29 22.81; -4.13 7.45 22.77; -4.13 4.98 20.69; -4.13 7.76 20.67; -2.47 7.35 19.75; -2.47 5.48 19.59; -2.49 7.92 17.99; -5.83 4.87 17.83; -4.18 5.23 16.89; -4.11 7.39 16.86; -4.13 9.89 38.34; -0.81 2.91 38.30; -5.79 7.41 37.46; -5.79 5.48 37.32; 0.85 3.01 35.65; 0.85 4.89 35.53; -0.81 0.36 34.62; -0.81 2.52 34.57; -0.81 0.05 32.50; -0.81 2.83 32.45; -5.79 7.36 31.53; -5.79 5.48 31.42; 0.85 3.01 29.75; 0.85 4.89 29.64; -0.81 0.36 28.71; -0.81 2.52 28.67; -0.81 0.05 26.60; -0.81 2.83 26.56; -5.79 7.36 25.63; -5.79 5.48 25.51; 0.85 3.01 23.86; 0.85 4.89 23.74; -0.81 0.36 22.81; -0.80 2.52 22.77; -7.45 4.98 20.70; -0.80 2.83 20.65; -5.78 7.36 19.72; -5.79 5.47 19.60; 0.88 3.03 17.96; 0.88 4.90 17.83; -0.81 0.42 16.94; -0.82 2.61 16.89; -0.81 4.95 38.34; -4.13 2.91 38.30; -2.47 2.47 37.46; 0.85 5.48 37.32; -2.47 3.01 35.65; -2.47 4.89 35.53; -0.81 5.29 34.62; -4.13 2.52 34.57; -0.81 4.98 32.50; -4.13 2.83 32.45; -2.47 2.43 31.53; 0.85 5.48 31.42; -2.47 3.01 29.75; -2.47 4.89 29.64; -0.81 5.29 28.71; -4.13 2.52 28.67; -0.81 4.98 26.60; -4.13 2.83 26.55; -2.47 2.42 25.63; 0.85 5.48 25.51; -2.47 3.01 23.86; -2.47 4.89 23.74; -0.81 5.29 22.81; -4.13 2.52 22.77; -0.81 4.99 20.69; -4.13 2.83 20.67; -2.47 2.43 19.74; 0.86 5.49 19.61; -2.48 3.05 17.99; -2.46 4.92 17.80; -0.76 5.32 16.89; -0.81 7.54 16.89; -1.65 2.76 6.00; 0.84 2.76 6.04; 0.01 1.52 8.12; -0.82 3.99 8.10; -1.65 2.75 10.23; 0.84 2.76 10.29; -0.03 1.48 12.43; -0.77 4.02 12.35; -1.69 2.70 14.36; 0.85 2.76 14.38; -4.97 5.23 6.00; -2.48 5.23 6.04; -3.31 3.99 8.12; -4.14 6.46 8.10; -4.98 5.24 10.21; -2.48 5.22 10.17; -3.29 4.01 12.26; -4.20 6.43 12.37; -4.85 5.14 14.84; -2.49 5.25 14.31; 0.01 5.23 6.00; 2.50 5.23 6.04; 1.67 3.99 8.12; 0.84 6.46 8.10; 0.02 5.21 10.21; 2.50 5.22 10.24; 1.70 4.02 12.42; 0.81 6.40 12.31; -0.13 5.26 14.84; 2.49 5.22 14.99; -3.31 7.69 6.00; -0.82 7.69 6.04; -1.65 6.46 8.12; -2.48 8.93 8.10; -3.32 7.69 10.23; -0.82 7.69 10.18; -1.68 6.44 12.24; -2.45 8.97 12.29; -3.27 7.80 14.36; -0.81 7.68 14.17"}, "run_times": ["structure search with the learned potential PET-MAD and D3 (136 atoms): 216 s on 16 vCPUs (AMD EPYC).", "r²SCAN+rVV10 relaxation of the stack in our DFT code (136 atoms): 857 s on 16 vCPUs (AMD EPYC).", "r²SCAN+rVV10 gating of the stack with frozen ions in our DFT code (136 atoms): 571 s on 16 vCPUs (AMD EPYC).", "r²SCAN+rVV10 gating of the stack with relaxed ions in our DFT code (136 atoms): 1,208 s on 32 vCPUs (AMD EPYC).", "r²SCAN+rVV10 dielectric response of the bulk crystal in our DFT code (8 atoms): 21 s on 16 vCPUs (AMD EPYC)."]}